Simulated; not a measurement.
{"material": "amorphous Zr₀.₆Zn₀.₄O₁.₆ on GaN", "family": "amorphous insulators on GaN and silicon carbide", "design": {"channel": "GaN", "host": "Zr", "guest": "Zn", "share": 0.4, "nitrogen": 0}, "what": "one periodic stack of amorphous Zr₀.₆Zn₀.₄O₁.₆ and GaN(0001), with two interfaces", "formula": "Ga120Zn18Zr27H18N120O81", "method": "Quenched from the melt with the learned potential PET-MAD, and partly relaxed in r²SCAN with the channel's inner planes held. The barriers use this stack's line-up, HSE06 edges for the channel, and dielectric-dependent PBE0 edges for the vibrating glass. The channel is two mirrored halves, whose backs are capped with hydrogen and face each other across a gap.", "check_against_measurements": {"summary": "Barriers for holes were compared with 18 photoemission values from three groups, mostly of simple oxides on GaN. A change of insulator within one group's values was 0.63 eV off, against 1.03 eV for predicting no change, but among the metal oxides alone it was hardly better than predicting no change. Barriers for electrons failed the same check (1.6 eV off, no better than no change), and oxynitrides, the interface's own dipole and the other properties are unchecked.", "properties": {"barrier for holes": {"bar": "missed, with an error in a change of 0.63 eV, where 0.5 was allowed and predicting no change gives 1.03", "least_change_taken_as_resolved": "0.65 eV"}}, "failed": {"barrier for electrons": "an error in a change of 1.63 eV, against a bar of 0.50 and 1.60 for predicting no change"}}, "known_limit": "Against 12 measured cases on GaN and SiC, ten of this method's conduction edges were within about 0.8 eV, as often high as low. MgO's was about 3 eV too low, and that of an oxide of Al and Ti 1.5 eV too high. So a change in the barrier for electrons between insulators was no better than predicting none.", "caveats": ["By our own rule, a cell is partly crystallised if its cations' strongest Bragg peak is over half a perfect crystal's. Glassy ones have 0.15 to 0.4 of it, and some lie between.", "The hybrid's gaps of these glasses can miss those of real films by about 2 eV either way. Silica's is 9.9 eV against a measured 8.9 (Afanas'ev and Stesmans, 2000), and MgO's barriers on GaN are 2.3 eV for holes and 0.1 for electrons, against a measured 1.2 and 2.8 (Supardan and colleagues, 2019)."], "against_photoemission": "This very pair wasn't compared. In the check's ZrO₂ on GaN, the insulator's conduction edge over the channel's valence edge is 0.32 eV below one group's measured value, and the barrier for holes is 0.75 eV above one group's measured value. This design may miss by another amount.", "quench_ps": 13.8, "partly_crystallised": false, "strongest_bragg_peak_of_the_cations": 0.297, "barriers_ev": {"electrons": 1.207, "holes": 0.925}, "r2scan_gap_at_one_k_point_ev": 2.355, "largest_force_left_ev_angstrom": 0.1, "structure_from_learned_potential": {"lattice_angstrom": [[9.567, 5.524, 0.0], [-9.567, 5.524, 0.0], [0.0, 0.0, 46.721]], "sites_fractional": [["Ga", 0.9981, 0.5003, 0.6027], ["Ga", 0.1653, 0.8335, 0.5975], ["Ga", 0.9992, 0.0043, 0.6001], ["Ga", 0.1654, 0.3386, 0.6025], ["Ga", 0.3371, 0.6692, 0.5987], ["Ga", 0.3292, 0.1621, 0.6], ["Ga", 0.4994, 0.5, 0.6011], ["Ga", 0.6701, 0.8341, 0.5997], ["Ga", 0.4969, 0.0005, 0.6], ["Ga", 0.6637, 0.3346, 0.602], ["Ga", 0.8374, 0.6716, 0.598], ["Ga", 0.8284, 0.1678, 0.6012], ["N", 0.1652, 0.6637, 0.5869], ["N", 0.3325, 0.9998, 0.5853], ["N", 0.1669, 0.1725, 0.5877], ["N", 0.335, 0.5007, 0.5869], ["N", 0.5035, 0.8366, 0.5865], ["N", 0.4978, 0.3326, 0.5875], ["N", 0.6656, 0.6653, 0.5866], ["N", 0.8321, 0.0029, 0.5864], ["N", 0.6626, 0.1694, 0.5872], ["N", 0.8324, 0.4992, 0.5877], ["N", 0.0008, 0.8386, 0.5852], ["N", 0.9969, 0.3345, 0.5878], ["Ga", 0.1658, 0.6652, 0.5449], ["Ga", 0.3339, 0.0006, 0.5442], ["Ga", 0.1668, 0.168, 0.5455], ["Ga", 0.3334, 0.4992, 0.5451], ["Ga", 0.5009, 0.8342, 0.5448], ["Ga", 0.5002, 0.3333, 0.5454], ["Ga", 0.6658, 0.6662, 0.5448], ["Ga", 0.8332, 0.0008, 0.5449], ["Ga", 0.6664, 0.1672, 0.5454], ["Ga", 0.8334, 0.4989, 0.5454], ["Ga", 0.0002, 0.8347, 0.5441], ["Ga", 0.9998, 0.3335, 0.5458], ["N", 0.0, 0.5, 0.5312], ["N", 0.1667, 0.8333, 0.5312], ["N", 0.0, 0.0, 0.5312], ["N", 0.1667, 0.3333, 0.5312], ["N", 0.3333, 0.6667, 0.5312], ["N", 0.3333, 0.1667, 0.5312], ["N", 0.5, 0.5, 0.5312], ["N", 0.6667, 0.8333, 0.5312], ["N", 0.5, 0.0, 0.5312], ["N", 0.6667, 0.3333, 0.5312], ["N", 0.8333, 0.6667, 0.5312], ["N", 0.8333, 0.1667, 0.5312], ["Ga", 0.0, 0.5, 0.4894], ["Ga", 0.1667, 0.8333, 0.4894], ["Ga", 0.0, 0.0, 0.4894], ["Ga", 0.1667, 0.3333, 0.4894], ["Ga", 0.3333, 0.6667, 0.4894], ["Ga", 0.3333, 0.1667, 0.4894], ["Ga", 0.5, 0.5, 0.4894], ["Ga", 0.6667, 0.8333, 0.4894], ["Ga", 0.5, 0.0, 0.4894], ["Ga", 0.6667, 0.3333, 0.4894], ["Ga", 0.8333, 0.6667, 0.4894], ["Ga", 0.8333, 0.1667, 0.4894], ["N", 0.1667, 0.6667, 0.4757], ["N", 0.3333, 1.0, 0.4757], ["N", 0.1667, 0.1667, 0.4757], ["N", 0.3333, 0.5, 0.4757], ["N", 0.5, 0.8333, 0.4757], ["N", 0.5, 0.3333, 0.4757], ["N", 0.6667, 0.6667, 0.4757], ["N", 0.8333, 1.0, 0.4757], ["N", 0.6667, 0.1667, 0.4757], ["N", 0.8333, 0.5, 0.4757], ["N", 0.0, 0.8333, 0.4757], ["N", 1.0, 0.3333, 0.4757], ["Ga", 0.1667, 0.6667, 0.4338], ["Ga", 0.3333, 1.0, 0.4338], ["Ga", 0.1667, 0.1667, 0.4338], ["Ga", 0.3333, 0.5, 0.4338], ["Ga", 0.5, 0.8333, 0.4338], ["Ga", 0.5, 0.3333, 0.4338], ["Ga", 0.6667, 0.6667, 0.4338], ["Ga", 0.8333, 1.0, 0.4338], ["Ga", 0.6667, 0.1667, 0.4338], ["Ga", 0.8333, 0.5, 0.4338], ["Ga", 0.0, 0.8333, 0.4338], ["Ga", 1.0, 0.3333, 0.4338], ["N", 0.0, 0.5, 0.4201], ["N", 0.1667, 0.8333, 0.4201], ["N", 0.0, 0.0, 0.4201], ["N", 0.1667, 0.3333, 0.4201], ["N", 0.3333, 0.6667, 0.4201], ["N", 0.3333, 0.1667, 0.4201], ["N", 0.5, 0.5, 0.4201], ["N", 0.6667, 0.8333, 0.4201], ["N", 0.5, 0.0, 0.4201], ["N", 0.6667, 0.3333, 0.4201], ["N", 0.8333, 0.6667, 0.4201], ["N", 0.8333, 0.1667, 0.4201], ["Ga", 0.0, 0.5, 0.3782], ["Ga", 0.1667, 0.8333, 0.3782], ["Ga", 0.0, 0.0, 0.3782], ["Ga", 0.1667, 0.3333, 0.3782], ["Ga", 0.3333, 0.6667, 0.3782], ["Ga", 0.3333, 0.1667, 0.3782], ["Ga", 0.5, 0.5, 0.3782], ["Ga", 0.6667, 0.8333, 0.3782], ["Ga", 0.5, 0.0, 0.3782], ["Ga", 0.6667, 0.3333, 0.3782], ["Ga", 0.8333, 0.6667, 0.3782], ["Ga", 0.8333, 0.1667, 0.3782], ["N", 0.1667, 0.6667, 0.3645], ["N", 0.3333, 1.0, 0.3645], ["N", 0.1667, 0.1667, 0.3645], ["N", 0.3333, 0.5, 0.3645], ["N", 0.5, 0.8333, 0.3645], ["N", 0.5, 0.3333, 0.3645], ["N", 0.6667, 0.6667, 0.3645], ["N", 0.8333, 1.0, 0.3645], ["N", 0.6667, 0.1667, 0.3645], ["N", 0.8333, 0.5, 0.3645], ["N", 0.0, 0.8333, 0.3645], ["N", 1.0, 0.3333, 0.3645], ["H", 0.3333, 1.0, 0.3426], ["H", 0.1667, 0.1667, 0.3426], ["H", 0.3333, 0.5, 0.3426], ["H", 0.5, 0.8333, 0.3426], ["H", 0.6667, 0.6667, 0.3426], ["H", 0.6667, 0.1667, 0.3426], ["H", 0.8333, 0.5, 0.3426], ["H", 0.0, 0.8333, 0.3426], ["H", 1.0, 0.3333, 0.3426], ["Ga", 0.999, 0.5022, 0.9996], ["Ga", 0.1697, 0.8347, 0.0008], ["Ga", 0.0012, 0.0063, 0.0001], ["Ga", 0.1682, 0.3381, 0.0003], ["Ga", 0.3358, 0.6648, 0.0012], ["Ga", 0.335, 0.1684, 0.0005], ["Ga", 0.5013, 0.4998, 0.0015], ["Ga", 0.6674, 0.8334, 0.9985], ["Ga", 0.5034, 0.0031, 0.0034], ["Ga", 0.6645, 0.3319, 0.0002], ["Ga", 0.8388, 0.6743, 0.9991], ["Ga", 0.8331, 0.1705, 0.9989], ["N", 0.1675, 0.6653, 0.0138], ["N", 0.3336, 0.0019, 0.0146], ["N", 0.1695, 0.1716, 0.0135], ["N", 0.3348, 0.4999, 0.0147], ["N", 0.5018, 0.8329, 0.0139], ["N", 0.5009, 0.3336, 0.0144], ["N", 0.6698, 0.6684, 0.0133], ["N", 0.8304, 0.002, 0.0131], ["N", 0.6704, 0.1699, 0.0148], ["N", 0.8325, 0.5029, 0.0126], ["N", 0.0045, 0.8401, 0.0138], ["N", 0.0006, 0.3363, 0.0134], ["Ga", 0.1668, 0.6661, 0.0556], ["Ga", 0.3328, 0.0003, 0.056], ["Ga", 0.1671, 0.1673, 0.0554], ["Ga", 0.3332, 0.4997, 0.056], ["Ga", 0.5006, 0.8326, 0.0557], ["Ga", 0.5001, 0.3332, 0.0558], ["Ga", 0.6676, 0.6674, 0.0552], ["Ga", 0.8325, 0.0002, 0.055], ["Ga", 0.6682, 0.1677, 0.056], ["Ga", 0.8333, 0.5006, 0.055], ["Ga", 0.0005, 0.8345, 0.0554], ["Ga", 0.9999, 0.3336, 0.0552], ["N", 0.0, 0.5, 0.0693], ["N", 0.1667, 0.8333, 0.0693], ["N", 0.0, 0.0, 0.0693], ["N", 0.1667, 0.3333, 0.0693], ["N", 0.3333, 0.6667, 0.0693], ["N", 0.3333, 0.1667, 0.0693], ["N", 0.5, 0.5, 0.0693], ["N", 0.6667, 0.8333, 0.0693], ["N", 0.5, 0.0, 0.0693], ["N", 0.6667, 0.3333, 0.0693], ["N", 0.8333, 0.6667, 0.0693], ["N", 0.8333, 0.1667, 0.0693], ["Ga", 0.0, 0.5, 0.1112], ["Ga", 0.1667, 0.8333, 0.1112], ["Ga", 0.0, 0.0, 0.1112], ["Ga", 0.1667, 0.3333, 0.1112], ["Ga", 0.3333, 0.6667, 0.1112], ["Ga", 0.3333, 0.1667, 0.1112], ["Ga", 0.5, 0.5, 0.1112], ["Ga", 0.6667, 0.8333, 0.1112], ["Ga", 0.5, 0.0, 0.1112], ["Ga", 0.6667, 0.3333, 0.1112], ["Ga", 0.8333, 0.6667, 0.1112], ["Ga", 0.8333, 0.1667, 0.1112], ["N", 0.1667, 0.6667, 0.1249], ["N", 0.3333, 1.0, 0.1249], ["N", 0.1667, 0.1667, 0.1249], ["N", 0.3333, 0.5, 0.1249], ["N", 0.5, 0.8333, 0.1249], ["N", 0.5, 0.3333, 0.1249], ["N", 0.6667, 0.6667, 0.1249], ["N", 0.8333, 1.0, 0.1249], ["N", 0.6667, 0.1667, 0.1249], ["N", 0.8333, 0.5, 0.1249], ["N", 0.0, 0.8333, 0.1249], ["N", 1.0, 0.3333, 0.1249], ["Ga", 0.1667, 0.6667, 0.1668], ["Ga", 0.3333, 1.0, 0.1668], ["Ga", 0.1667, 0.1667, 0.1668], ["Ga", 0.3333, 0.5, 0.1668], ["Ga", 0.5, 0.8333, 0.1668], ["Ga", 0.5, 0.3333, 0.1668], ["Ga", 0.6667, 0.6667, 0.1668], ["Ga", 0.8333, 1.0, 0.1668], ["Ga", 0.6667, 0.1667, 0.1668], ["Ga", 0.8333, 0.5, 0.1668], ["Ga", 0.0, 0.8333, 0.1668], ["Ga", 1.0, 0.3333, 0.1668], ["N", 0.0, 0.5, 0.1805], ["N", 0.1667, 0.8333, 0.1805], ["N", 0.0, 0.0, 0.1805], ["N", 0.1667, 0.3333, 0.1805], ["N", 0.3333, 0.6667, 0.1805], ["N", 0.3333, 0.1667, 0.1805], ["N", 0.5, 0.5, 0.1805], ["N", 0.6667, 0.8333, 0.1805], ["N", 0.5, 0.0, 0.1805], ["N", 0.6667, 0.3333, 0.1805], ["N", 0.8333, 0.6667, 0.1805], ["N", 0.8333, 0.1667, 0.1805], ["Ga", 0.0, 0.5, 0.2224], ["Ga", 0.1667, 0.8333, 0.2224], ["Ga", 0.0, 0.0, 0.2224], ["Ga", 0.1667, 0.3333, 0.2224], ["Ga", 0.3333, 0.6667, 0.2224], ["Ga", 0.3333, 0.1667, 0.2224], ["Ga", 0.5, 0.5, 0.2224], ["Ga", 0.6667, 0.8333, 0.2224], ["Ga", 0.5, 0.0, 0.2224], ["Ga", 0.6667, 0.3333, 0.2224], ["Ga", 0.8333, 0.6667, 0.2224], ["Ga", 0.8333, 0.1667, 0.2224], ["N", 0.1667, 0.6667, 0.2361], ["N", 0.3333, 1.0, 0.2361], ["N", 0.1667, 0.1667, 0.2361], ["N", 0.3333, 0.5, 0.2361], ["N", 0.5, 0.8333, 0.2361], ["N", 0.5, 0.3333, 0.2361], ["N", 0.6667, 0.6667, 0.2361], ["N", 0.8333, 1.0, 0.2361], ["N", 0.6667, 0.1667, 0.2361], ["N", 0.8333, 0.5, 0.2361], ["N", 0.0, 0.8333, 0.2361], ["N", 1.0, 0.3333, 0.2361], ["H", 0.3333, 1.0, 0.2579], ["H", 0.1667, 0.1667, 0.2579], ["H", 0.3333, 0.5, 0.2579], ["H", 0.5, 0.8333, 0.2579], ["H", 0.6667, 0.6667, 0.2579], ["H", 0.6667, 0.1667, 0.2579], ["H", 0.8333, 0.5, 0.2579], ["H", 0.0, 0.8333, 0.2579], ["H", 1.0, 0.3333, 0.2579], ["Zn", 0.3377, 0.3258, 0.9398], ["Zn", 0.3606, 0.8266, 0.9486], ["O", 0.8909, 0.2104, 0.7538], ["O", 0.2836, 0.2849, 0.6864], ["O", 0.0535, 0.1687, 0.8566], ["O", 0.3625, 0.1335, 0.7419], ["O", 0.9551, 0.6911, 0.8579], ["O", 0.2571, 0.7717, 0.6859], ["O", 0.3473, 0.6575, 0.9611], ["O", 0.9302, 0.4018, 0.851], ["Zr", 0.758, 0.6475, 0.8716], ["Zr", 0.8133, 0.3548, 0.9328], ["O", 0.7326, 0.716, 0.9099], ["Zr", 0.0228, 0.715, 0.9334], ["O", 0.1808, 0.8241, 0.7491], ["O", 0.087, 0.6478, 0.804], ["Zr", 0.5096, 0.2878, 0.8782], ["O", 0.408, 0.6383, 0.9056], ["O", 0.4744, 0.1318, 0.6848], ["O", 0.1504, 0.6431, 0.908], ["O", 0.7662, 0.6117, 0.6882], ["Zn", 0.8768, 0.3662, 0.7322], ["O", 0.945, 0.3117, 0.9085], ["O", 0.3419, 0.1374, 0.9039], ["O", 0.1029, 0.3538, 0.8025], ["O", 0.9886, 0.0031, 0.6392], ["O", 0.5488, 0.5996, 0.8586], ["Zr", 0.4936, 0.7115, 0.7649], ["O", 0.2499, 0.5522, 0.8565], ["O", 0.6662, 0.8097, 0.9589], ["O", 0.9921, 0.5103, 0.959], ["Zn", 0.0092, 0.8549, 0.6544], ["O", 0.164, 0.8434, 0.6364], ["O", 0.5137, 0.4931, 0.6416], ["O", 0.1818, 0.2873, 0.7366], ["O", 0.6269, 0.9412, 0.6859], ["O", 0.8532, 0.6843, 0.6374], ["Zn", 0.9365, 0.9964, 0.8357], ["O", 0.6143, 0.0864, 0.7479], ["O", 0.2729, 0.6024, 0.7662], ["Zr", 0.7443, 0.0508, 0.7159], ["Zr", 0.3048, 0.9536, 0.6665], ["O", 0.4898, 0.443, 0.9063], ["O", 0.5168, 0.5714, 0.7382], ["O", 0.519, 0.8608, 0.8557], ["O", 0.445, 0.8028, 0.7352], ["Zr", 0.5905, 0.7553, 0.8302], ["O", 0.7898, 0.8172, 0.8475], ["O", 0.85, 0.2078, 0.9593], ["Zn", 0.7429, 0.3213, 0.8383], ["O", 0.2056, 0.1639, 0.7916], ["O", 0.1442, 0.9697, 0.6873], ["O", 0.1845, 0.817, 0.9617], ["Zr", 0.5534, 0.2091, 0.7251], ["O", 0.5393, 0.3731, 0.7045], ["O", 0.0635, 0.8795, 0.9104], ["Zr", 0.4691, 0.1225, 0.9359], ["O", 0.6845, 0.4434, 0.8582], ["Zr", 0.1048, 0.8133, 0.8291], ["Zn", 0.3375, 0.4402, 0.7168], ["Zn", 0.6818, 0.6639, 0.6558], ["O", 0.3077, 0.9688, 0.8041], ["O", 0.676, 0.7374, 0.7919], ["Zn", 0.8305, 0.5162, 0.6576], ["O", 0.5008, 0.0048, 0.9643], ["O", 0.4816, 0.9876, 0.6398], ["O", 0.3542, 0.3043, 0.8565], ["Zn", 0.2156, 0.1876, 0.8303], ["Zr", 0.2186, 0.0034, 0.7683], ["O", 0.1689, 0.3544, 0.96], ["Zr", 0.4683, 0.9853, 0.8281], ["Zr", 0.7248, 0.0766, 0.7812], ["O", 0.6763, 0.1656, 0.8127], ["O", 0.9989, 0.517, 0.6439], ["O", 0.4879, 0.4906, 0.9621], ["O", 0.17, 0.3882, 0.6401], ["O", 0.6511, 0.302, 0.9611], ["Zr", 0.0037, 0.1969, 0.935], ["Zn", 0.5133, 0.8365, 0.6552], ["O", 0.556, 0.896, 0.7989], ["Zr", 0.119, 0.1202, 0.7062], ["Zn", 0.8625, 0.8742, 0.9376], ["Zr", 0.2387, 0.694, 0.7275], ["O", 0.1258, 0.992, 0.8501], ["O", 0.0431, 0.0174, 0.7476], ["Zn", 0.9872, 0.2859, 0.8671], ["O", 0.6747, 0.8231, 0.64], ["O", 0.8008, 0.1521, 0.6399], ["Zn", 0.1693, 0.5271, 0.942], ["O", 0.7276, 0.9146, 0.7498], ["O", 0.3386, 0.1459, 0.6394], ["Zr", 0.5527, 0.6414, 0.933], ["O", 0.9478, 0.0366, 0.9079], ["O", 0.6614, 0.341, 0.6433], ["O", 0.02, 0.8661, 0.7959], ["O", 0.7083, 0.3904, 0.7444], ["Zr", 0.134, 0.069, 0.8904], ["O", 0.5106, 0.145, 0.853], ["O", 0.3494, 0.1768, 0.9607], ["O", 0.2753, 0.8326, 0.8508], ["Zr", 0.4547, 0.3119, 0.6645], ["Zr", 0.3522, 0.4661, 0.8768], ["Zr", 0.2054, 0.5526, 0.8083], ["Zn", 0.9886, 0.5489, 0.8779], ["Zr", 0.3409, 0.7643, 0.8842], ["O", 0.8791, 0.7141, 0.9605], ["Zr", 0.186, 0.5465, 0.6612], ["O", 0.9261, 0.0788, 0.6964], ["O", 0.7478, 0.2331, 0.7023], ["O", 0.1968, 0.2844, 0.9076], ["Zr", 0.6855, 0.5459, 0.7267], ["Zr", 0.0725, 0.2158, 0.7717], ["O", 0.0265, 0.546, 0.7356], ["Zn", 0.8375, 0.0158, 0.656], ["O", 0.628, 0.2449, 0.9084], ["O", 0.9916, 0.0394, 0.9621], ["O", 0.241, 0.5324, 0.7012], ["O", 0.8905, 0.0411, 0.7973], ["Zn", 0.6573, 0.1669, 0.6604], ["O", 0.8488, 0.6889, 0.752], ["O", 0.4046, 0.9206, 0.9119], ["O", 0.4153, 0.6207, 0.8085], ["Zn", 0.0061, 0.6607, 0.7647], ["O", 0.8636, 0.5371, 0.9109], ["O", 0.3526, 0.6807, 0.6386], ["Zr", 0.8594, 0.8569, 0.771]]}, "structure_after_r2scan": {"lattice_angstrom": [[9.567, 5.524, 0.0], [-9.567, 5.524, 0.0], [0.0, 0.0, 46.721]], "sites_fractional": [["Ga", 0.9978, 0.499, 0.6026], ["Ga", 0.1659, 0.8324, 0.5978], ["Ga", 0.9989, 0.0026, 0.6002], ["Ga", 0.1652, 0.337, 0.6021], ["Ga", 0.3365, 0.6672, 0.599], ["Ga", 0.3298, 0.1609, 0.6002], ["Ga", 0.4988, 0.4975, 0.6012], ["Ga", 0.6696, 0.8318, 0.5997], ["Ga", 0.4967, 0.9984, 0.6003], ["Ga", 0.6637, 0.3328, 0.6022], ["Ga", 0.8373, 0.6701, 0.5982], ["Ga", 0.8281, 0.1657, 0.6013], ["N", 0.1653, 0.6626, 0.5869], ["N", 0.3329, 0.9986, 0.5854], ["N", 0.1671, 0.1707, 0.5877], ["N", 0.3351, 0.4994, 0.5868], ["N", 0.503, 0.8345, 0.5866], ["N", 0.498, 0.3311, 0.5874], ["N", 0.6655, 0.6632, 0.5866], ["N", 0.8318, 0.0012, 0.5864], ["N", 0.6624, 0.1676, 0.5873], ["N", 0.8322, 0.498, 0.5877], ["N", 0.0012, 0.8372, 0.5853], ["N", 0.9963, 0.3329, 0.5878], ["Ga", 0.1659, 0.6652, 0.545], ["Ga", 0.3339, 0.0004, 0.5444], ["Ga", 0.1668, 0.1678, 0.5456], ["Ga", 0.3336, 0.4993, 0.5452], ["Ga", 0.5007, 0.834, 0.5449], ["Ga", 0.5002, 0.3332, 0.5455], ["Ga", 0.6659, 0.6659, 0.5449], ["Ga", 0.8333, 0.0006, 0.545], ["Ga", 0.6662, 0.1671, 0.5455], ["Ga", 0.8333, 0.4988, 0.5454], ["Ga", 0.0002, 0.8344, 0.5442], ["Ga", 0.9995, 0.3334, 0.5458], ["N", 0.0, 0.5, 0.5312], ["N", 0.1667, 0.8333, 0.5312], ["N", 0.0, 0.0, 0.5312], ["N", 0.1667, 0.3333, 0.5312], ["N", 0.3333, 0.6667, 0.5312], ["N", 0.3333, 0.1667, 0.5312], ["N", 0.5, 0.5, 0.5312], ["N", 0.6667, 0.8333, 0.5312], ["N", 0.5, 0.0, 0.5312], ["N", 0.6667, 0.3333, 0.5312], ["N", 0.8333, 0.6667, 0.5312], ["N", 0.8333, 0.1667, 0.5312], ["Ga", 0.0, 0.5, 0.4894], ["Ga", 0.1667, 0.8333, 0.4894], ["Ga", 0.0, 0.0, 0.4894], ["Ga", 0.1667, 0.3333, 0.4894], ["Ga", 0.3333, 0.6667, 0.4894], ["Ga", 0.3333, 0.1667, 0.4894], ["Ga", 0.5, 0.5, 0.4894], ["Ga", 0.6667, 0.8333, 0.4894], ["Ga", 0.5, 0.0, 0.4894], ["Ga", 0.6667, 0.3333, 0.4894], ["Ga", 0.8333, 0.6667, 0.4894], ["Ga", 0.8333, 0.1667, 0.4894], ["N", 0.1667, 0.6667, 0.4757], ["N", 0.3333, 1.0, 0.4757], ["N", 0.1667, 0.1667, 0.4757], ["N", 0.3333, 0.5, 0.4757], ["N", 0.5, 0.8333, 0.4757], ["N", 0.5, 0.3333, 0.4757], ["N", 0.6667, 0.6667, 0.4757], ["N", 0.8333, 1.0, 0.4757], ["N", 0.6667, 0.1667, 0.4757], ["N", 0.8333, 0.5, 0.4757], ["N", 0.0, 0.8333, 0.4757], ["N", 1.0, 0.3333, 0.4757], ["Ga", 0.1667, 0.6667, 0.4338], ["Ga", 0.3333, 1.0, 0.4338], ["Ga", 0.1667, 0.1667, 0.4338], ["Ga", 0.3333, 0.5, 0.4338], ["Ga", 0.5, 0.8333, 0.4338], ["Ga", 0.5, 0.3333, 0.4338], ["Ga", 0.6667, 0.6667, 0.4338], ["Ga", 0.8333, 1.0, 0.4338], ["Ga", 0.6667, 0.1667, 0.4338], ["Ga", 0.8333, 0.5, 0.4338], ["Ga", 0.0, 0.8333, 0.4338], ["Ga", 1.0, 0.3333, 0.4338], ["N", 0.0, 0.5, 0.4201], ["N", 0.1667, 0.8333, 0.4201], ["N", 0.0, 0.0, 0.4201], ["N", 0.1667, 0.3333, 0.4201], ["N", 0.3333, 0.6667, 0.4201], ["N", 0.3333, 0.1667, 0.4201], ["N", 0.5, 0.5, 0.4201], ["N", 0.6667, 0.8333, 0.4201], ["N", 0.5, 0.0, 0.4201], ["N", 0.6667, 0.3333, 0.4201], ["N", 0.8333, 0.6667, 0.4201], ["N", 0.8333, 0.1667, 0.4201], ["Ga", 0.0, 0.5, 0.3782], ["Ga", 0.1667, 0.8333, 0.3782], ["Ga", 0.0, 0.0, 0.3782], ["Ga", 0.1667, 0.3333, 0.3782], ["Ga", 0.3333, 0.6667, 0.3782], ["Ga", 0.3333, 0.1667, 0.3782], ["Ga", 0.5, 0.5, 0.3782], ["Ga", 0.6667, 0.8333, 0.3782], ["Ga", 0.5, 0.0, 0.3782], ["Ga", 0.6667, 0.3333, 0.3782], ["Ga", 0.8333, 0.6667, 0.3782], ["Ga", 0.8333, 0.1667, 0.3782], ["N", 0.1667, 0.6667, 0.3645], ["N", 0.3333, 1.0, 0.3645], ["N", 0.1667, 0.1667, 0.3645], ["N", 0.3333, 0.5, 0.3645], ["N", 0.5, 0.8333, 0.3645], ["N", 0.5, 0.3333, 0.3645], ["N", 0.6667, 0.6667, 0.3645], ["N", 0.8333, 1.0, 0.3645], ["N", 0.6667, 0.1667, 0.3645], ["N", 0.8333, 0.5, 0.3645], ["N", 0.0, 0.8333, 0.3645], ["N", 1.0, 0.3333, 0.3645], ["H", 0.3333, 1.0, 0.3426], ["H", 0.1667, 0.1667, 0.3426], ["H", 0.3333, 0.5, 0.3426], ["H", 0.5, 0.8333, 0.3426], ["H", 0.6667, 0.6667, 0.3426], ["H", 0.6667, 0.1667, 0.3426], ["H", 0.8333, 0.5, 0.3426], ["H", 0.0, 0.8333, 0.3426], ["H", 1.0, 0.3333, 0.3426], ["Ga", 0.9981, 0.5004, 0.9994], ["Ga", 0.1691, 0.8332, 0.0004], ["Ga", 0.0008, 0.0046, 0.9999], ["Ga", 0.1676, 0.3365, 0.0002], ["Ga", 0.3353, 0.6629, 0.0011], ["Ga", 0.3344, 0.1668, 0.0005], ["Ga", 0.5007, 0.498, 0.0015], ["Ga", 0.6671, 0.8319, 0.9983], ["Ga", 0.5029, 0.001, 0.0031], ["Ga", 0.6636, 0.3301, 0.9999], ["Ga", 0.838, 0.6722, 0.999], ["Ga", 0.8328, 0.1689, 0.9989], ["N", 0.1669, 0.6641, 0.0137], ["N", 0.3334, 0.0002, 0.0144], ["N", 0.1689, 0.1702, 0.0135], ["N", 0.3342, 0.4981, 0.0147], ["N", 0.5017, 0.8311, 0.0138], ["N", 0.5007, 0.3322, 0.0144], ["N", 0.6693, 0.6671, 0.0132], ["N", 0.8302, 0.0006, 0.013], ["N", 0.6697, 0.1683, 0.0146], ["N", 0.8317, 0.501, 0.0126], ["N", 0.0042, 0.8385, 0.0135], ["N", 0.0001, 0.335, 0.0134], ["Ga", 0.1665, 0.666, 0.0555], ["Ga", 0.3327, 0.0, 0.0559], ["Ga", 0.167, 0.1673, 0.0554], ["Ga", 0.3331, 0.4994, 0.056], ["Ga", 0.5008, 0.8326, 0.0556], ["Ga", 0.5003, 0.3331, 0.0558], ["Ga", 0.6676, 0.6672, 0.0552], ["Ga", 0.8323, 0.0001, 0.0549], ["Ga", 0.668, 0.1675, 0.0559], ["Ga", 0.833, 0.5004, 0.0549], ["Ga", 0.0006, 0.8342, 0.0553], ["Ga", 0.9999, 0.3336, 0.0552], ["N", 0.0, 0.5, 0.0693], ["N", 0.1667, 0.8333, 0.0693], ["N", 0.0, 0.0, 0.0693], ["N", 0.1667, 0.3333, 0.0693], ["N", 0.3333, 0.6667, 0.0693], ["N", 0.3333, 0.1667, 0.0693], ["N", 0.5, 0.5, 0.0693], ["N", 0.6667, 0.8333, 0.0693], ["N", 0.5, 0.0, 0.0693], ["N", 0.6667, 0.3333, 0.0693], ["N", 0.8333, 0.6667, 0.0693], ["N", 0.8333, 0.1667, 0.0693], ["Ga", 0.0, 0.5, 0.1112], ["Ga", 0.1667, 0.8333, 0.1112], ["Ga", 0.0, 0.0, 0.1112], ["Ga", 0.1667, 0.3333, 0.1112], ["Ga", 0.3333, 0.6667, 0.1112], ["Ga", 0.3333, 0.1667, 0.1112], ["Ga", 0.5, 0.5, 0.1112], ["Ga", 0.6667, 0.8333, 0.1112], ["Ga", 0.5, 0.0, 0.1112], ["Ga", 0.6667, 0.3333, 0.1112], ["Ga", 0.8333, 0.6667, 0.1112], ["Ga", 0.8333, 0.1667, 0.1112], ["N", 0.1667, 0.6667, 0.1249], ["N", 0.3333, 1.0, 0.1249], ["N", 0.1667, 0.1667, 0.1249], ["N", 0.3333, 0.5, 0.1249], ["N", 0.5, 0.8333, 0.1249], ["N", 0.5, 0.3333, 0.1249], ["N", 0.6667, 0.6667, 0.1249], ["N", 0.8333, 1.0, 0.1249], ["N", 0.6667, 0.1667, 0.1249], ["N", 0.8333, 0.5, 0.1249], ["N", 0.0, 0.8333, 0.1249], ["N", 1.0, 0.3333, 0.1249], ["Ga", 0.1667, 0.6667, 0.1668], ["Ga", 0.3333, 1.0, 0.1668], ["Ga", 0.1667, 0.1667, 0.1668], ["Ga", 0.3333, 0.5, 0.1668], ["Ga", 0.5, 0.8333, 0.1668], ["Ga", 0.5, 0.3333, 0.1668], ["Ga", 0.6667, 0.6667, 0.1668], ["Ga", 0.8333, 1.0, 0.1668], ["Ga", 0.6667, 0.1667, 0.1668], ["Ga", 0.8333, 0.5, 0.1668], ["Ga", 0.0, 0.8333, 0.1668], ["Ga", 1.0, 0.3333, 0.1668], ["N", 0.0, 0.5, 0.1805], ["N", 0.1667, 0.8333, 0.1805], ["N", 0.0, 0.0, 0.1805], ["N", 0.1667, 0.3333, 0.1805], ["N", 0.3333, 0.6667, 0.1805], ["N", 0.3333, 0.1667, 0.1805], ["N", 0.5, 0.5, 0.1805], ["N", 0.6667, 0.8333, 0.1805], ["N", 0.5, 0.0, 0.1805], ["N", 0.6667, 0.3333, 0.1805], ["N", 0.8333, 0.6667, 0.1805], ["N", 0.8333, 0.1667, 0.1805], ["Ga", 0.0, 0.5, 0.2224], ["Ga", 0.1667, 0.8333, 0.2224], ["Ga", 0.0, 0.0, 0.2224], ["Ga", 0.1667, 0.3333, 0.2224], ["Ga", 0.3333, 0.6667, 0.2224], ["Ga", 0.3333, 0.1667, 0.2224], ["Ga", 0.5, 0.5, 0.2224], ["Ga", 0.6667, 0.8333, 0.2224], ["Ga", 0.5, 0.0, 0.2224], ["Ga", 0.6667, 0.3333, 0.2224], ["Ga", 0.8333, 0.6667, 0.2224], ["Ga", 0.8333, 0.1667, 0.2224], ["N", 0.1667, 0.6667, 0.2361], ["N", 0.3333, 1.0, 0.2361], ["N", 0.1667, 0.1667, 0.2361], ["N", 0.3333, 0.5, 0.2361], ["N", 0.5, 0.8333, 0.2361], ["N", 0.5, 0.3333, 0.2361], ["N", 0.6667, 0.6667, 0.2361], ["N", 0.8333, 1.0, 0.2361], ["N", 0.6667, 0.1667, 0.2361], ["N", 0.8333, 0.5, 0.2361], ["N", 0.0, 0.8333, 0.2361], ["N", 1.0, 0.3333, 0.2361], ["H", 0.3333, 1.0, 0.2579], ["H", 0.1667, 0.1667, 0.2579], ["H", 0.3333, 0.5, 0.2579], ["H", 0.5, 0.8333, 0.2579], ["H", 0.6667, 0.6667, 0.2579], ["H", 0.6667, 0.1667, 0.2579], ["H", 0.8333, 0.5, 0.2579], ["H", 0.0, 0.8333, 0.2579], ["H", 1.0, 0.3333, 0.2579], ["Zn", 0.3382, 0.3207, 0.9395], ["Zn", 0.3581, 0.8205, 0.9484], ["O", 0.8898, 0.2017, 0.7546], ["O", 0.2811, 0.2764, 0.6867], ["O", 0.0523, 0.1559, 0.8566], ["O", 0.3578, 0.1194, 0.7417], ["O", 0.9511, 0.6763, 0.8578], ["O", 0.2572, 0.7668, 0.6866], ["O", 0.3449, 0.6522, 0.961], ["O", 0.9353, 0.394, 0.8502], ["Zr", 0.7559, 0.6322, 0.8725], ["Zr", 0.8102, 0.3477, 0.9327], ["O", 0.7306, 0.7089, 0.9098], ["Zr", 0.0193, 0.7074, 0.9334], ["O", 0.1752, 0.8125, 0.749], ["O", 0.0779, 0.6342, 0.8033], ["Zr", 0.5067, 0.2743, 0.8778], ["O", 0.4087, 0.6305, 0.9054], ["O", 0.4744, 0.1258, 0.6849], ["O", 0.1479, 0.6345, 0.9081], ["O", 0.7602, 0.6033, 0.6884], ["Zn", 0.8734, 0.355, 0.7331], ["O", 0.942, 0.3042, 0.9082], ["O", 0.3385, 0.1286, 0.9044], ["O", 0.1052, 0.3456, 0.8031], ["O", 0.9864, 0.9985, 0.6391], ["O", 0.5479, 0.5858, 0.8584], ["Zr", 0.4879, 0.7004, 0.7661], ["O", 0.244, 0.5352, 0.8574], ["O", 0.6652, 0.8058, 0.9587], ["O", 0.9891, 0.505, 0.9587], ["Zn", 0.0091, 0.8519, 0.6548], ["O", 0.1645, 0.8408, 0.6366], ["O", 0.512, 0.4869, 0.6415], ["O", 0.1788, 0.2772, 0.7373], ["O", 0.6277, 0.9326, 0.6861], ["O", 0.8527, 0.6817, 0.6376], ["Zn", 0.9353, 0.9824, 0.8361], ["O", 0.6141, 0.0791, 0.7486], ["O", 0.2681, 0.5924, 0.7673], ["Zr", 0.7422, 0.0409, 0.7167], ["Zr", 0.3038, 0.9472, 0.6671], ["O", 0.4905, 0.4336, 0.9063], ["O", 0.5129, 0.5629, 0.7388], ["O", 0.5174, 0.8506, 0.856], ["O", 0.4421, 0.7926, 0.7361], ["Zr", 0.5903, 0.7446, 0.831], ["O", 0.7891, 0.803, 0.848], ["O", 0.8477, 0.2022, 0.9592], ["Zn", 0.7474, 0.3144, 0.838], ["O", 0.206, 0.1542, 0.7917], ["O", 0.1417, 0.9631, 0.6872], ["O", 0.1823, 0.8141, 0.9612], ["Zr", 0.551, 0.1997, 0.7257], ["O", 0.536, 0.3636, 0.7053], ["O", 0.0551, 0.8686, 0.9099], ["Zr", 0.4662, 0.1162, 0.9362], ["O", 0.6821, 0.428, 0.8578], ["Zr", 0.0996, 0.7988, 0.8292], ["Zn", 0.3342, 0.4312, 0.7175], ["Zn", 0.6801, 0.6592, 0.6561], ["O", 0.303, 0.9535, 0.8039], ["O", 0.6718, 0.7257, 0.7923], ["Zn", 0.8298, 0.5137, 0.658], ["O", 0.4986, 0.9977, 0.9641], ["O", 0.4795, 0.9814, 0.6399], ["O", 0.352, 0.2936, 0.8567], ["Zn", 0.2143, 0.1733, 0.8306], ["Zr", 0.2146, 0.9909, 0.7686], ["O", 0.1667, 0.3495, 0.9598], ["Zr", 0.4632, 0.9703, 0.8281], ["Zr", 0.7238, 0.0676, 0.782], ["O", 0.6728, 0.1539, 0.8138], ["O", 0.9983, 0.5144, 0.6436], ["O", 0.4872, 0.4854, 0.9622], ["O", 0.169, 0.3843, 0.6398], ["O", 0.6488, 0.2981, 0.9608], ["Zr", 0.0015, 0.191, 0.9351], ["Zn", 0.5116, 0.8305, 0.6555], ["O", 0.5551, 0.8865, 0.7989], ["Zr", 0.1164, 0.1118, 0.7069], ["Zn", 0.8614, 0.8684, 0.9369], ["Zr", 0.236, 0.684, 0.7281], ["O", 0.1262, 0.9794, 0.8507], ["O", 0.0403, 0.0068, 0.7478], ["Zn", 0.9906, 0.2774, 0.8673], ["O", 0.6726, 0.8174, 0.6397], ["O", 0.7991, 0.1471, 0.6399], ["Zn", 0.1674, 0.5214, 0.9421], ["O", 0.7263, 0.9062, 0.7504], ["O", 0.3394, 0.1439, 0.6394], ["Zr", 0.5532, 0.6365, 0.9334], ["O", 0.9462, 0.0327, 0.9076], ["O", 0.6614, 0.3375, 0.6433], ["O", 0.0154, 0.8566, 0.7966], ["O", 0.7048, 0.3813, 0.7449], ["Zr", 0.1314, 0.0608, 0.8905], ["O", 0.494, 0.1262, 0.8528], ["O", 0.3476, 0.172, 0.9609], ["O", 0.2694, 0.8064, 0.8491], ["Zr", 0.4536, 0.307, 0.665], ["Zr", 0.3513, 0.4547, 0.8773], ["Zr", 0.2003, 0.5436, 0.8099], ["Zn", 0.9887, 0.5367, 0.8782], ["Zr", 0.3395, 0.7539, 0.8845], ["O", 0.8753, 0.7062, 0.9602], ["Zr", 0.1833, 0.5397, 0.6616], ["O", 0.9243, 0.0714, 0.6967], ["O", 0.7449, 0.2229, 0.7026], ["O", 0.1955, 0.2769, 0.9076], ["Zr", 0.681, 0.5368, 0.7272], ["Zr", 0.0711, 0.2059, 0.7727], ["O", 0.0216, 0.5366, 0.7345], ["Zn", 0.8358, 0.011, 0.6566], ["O", 0.6252, 0.2338, 0.9084], ["O", 0.9915, 0.0329, 0.9617], ["O", 0.2397, 0.5251, 0.7014], ["O", 0.8892, 0.0316, 0.7977], ["Zn", 0.658, 0.1641, 0.6611], ["O", 0.8459, 0.6799, 0.752], ["O", 0.4002, 0.9116, 0.9115], ["O", 0.4115, 0.6147, 0.8098], ["Zn", 0.0007, 0.6474, 0.7644], ["O", 0.8596, 0.529, 0.9102], ["O", 0.3491, 0.6754, 0.6387], ["Zr", 0.8554, 0.8464, 0.7715]]}, "definitions": "The barrier for holes is the channel's valence edge less the insulator's, and that for electrons is the insulator's conduction edge less the channel's. By our own rule, the glass's valence edge passes over one filled level for every 20 anions, which in oxides usually puts it 0.2 to 0.7 eV under the highest, and with nitrogen can put it further. Its conduction edge passes over up to as many empty levels that are spread over fewer than ten atoms.", "run_times": ["r²SCAN and HSE06 on the channel's crystal (4 atoms): 11 s on 16 vCPUs (Intel Xeon).", "melt, quench and vibrations of the glass with PET-MAD, 6 runs (109 atoms): 2,096 to 2,521 s each on 4 vCPUs (AMD EPYC).", "r²SCAN relaxation of the glass in the DFT code, 6 runs (109 atoms): 171 to 1,187 s each on 16 vCPUs (AMD EPYC, Intel Xeon).", "levels of the glass in the DFT code, once with HSE06 and twice with dielectric-dependent PBE0, 6 runs (109 atoms): 314 to 492 s each on 16 vCPUs (AMD EPYC, Intel Xeon).", "melt and quench of the insulator on the channel with PET-MAD, 10 runs (294 atoms): 824 to 2,091 s each on 16 vCPUs (AMD EPYC, Intel Xeon).", "r²SCAN relaxation of the stack in the DFT code, 10 runs (384 atoms): 339 to 1,074 s each on 16 vCPUs (AMD EPYC, Intel Xeon)."]}